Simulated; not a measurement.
{"series": "Scattering at Mo3Si(100), ending in Mo and Si, with adsorbed oxygen", "what_changes": "its amount", "about": "These values are gathered from the members' own records, and the series may have further members that aren't given here. A pair of members is compared in the methods that have both. The methods disagree on it if two put it in opposite orders, each by more than any stated margin, and it's otherwise too close to tell if one is within that margin. Signs are counted likewise. A percentage is null where the mean size is within the margin. Agreement between methods doesn't show that they're right.", "quantities": [{"quantity": "drift_lost", "methods_and_checks": ["Plane-wave PAW DFT in the DFT code gave the probabilities with which the face reflects each Bloch state at the Fermi level of a half-infinite crystal into each other one. Boltzmann's equation then gave what that costs a current along the face, with the crystal's own band velocities and one mean free path for all states. Nothing is fitted. Structures were relaxed in r²SCAN (with rVV10 under a sheet), in cells about 1 nm wide, but for steps and ordered layers. A learned potential first relaxed any defects and roughness, and annealed or melted any cover that was laid at random, which may have ordered. All methods share those structures. Faces and their endings were chosen by their geometry, and not by their energies. drift_lost is 0 for a face that keeps every electron's velocity along it, and 1 for a diffuse one, and it passes 1 where electrons are turned back. One minus it is the specularity that gives a thick film the same resistivity under Fuchs' boundary condition on this crystal's own Fermi surface. That isn't the one that the free-electron formula would fit, nor the share that keeps its wavevector. The added resistivity times the thickness is for one such face on a film that is much thicker than the mean free path, and doesn't depend on that path. Both are means over the current's directions in the face, unless one is named. A point defect's cross-section is the rise in drift_lost over the flat bare face's, times the area for each defect. The atoms are frozen. Left out are roughness on scales beyond the cell, any conduction by surface states or by a covering layer itself, collisions while an electron lingers at the face, and a thin film's own quantised bands. This method missed its lab check. The main method differed from 14 measured rises in resistivity of thin single-crystal films, of 6 elemental metals, by a factor of 1.8 on average (all too low), with a guessed roughness or cover and the other face diffuse. In the one magnet it was over fourfold too low. It differed from 12 measured effects of covering or roughening a face by a factor of 2.0 on average, and on differences between one metal's covers did hardly better than predicting none. Nearly all of those measurements are from one laboratory. No compound has a firm check. Earlier calculations of scattering at faces missed too. For adsorbates in eight small cells, a cutoff of 570 eV, a thicker slab and a denser self-consistent mesh each moved drift_lost by at most 1.5%, four times the summed k-points by at most 3% (but one bare face's by 7%), and a deeper and finer relaxation by at most 6%. Cells 1.5 times as wide moved it by at most 3% for four rough faces and by +13% for an oxidised one, and raised four lone adsorbates' cross-sections by 0 to 23%. A smearing of 0.2 eV can itself change a face's reflections. Quantum wave packets, in tight-binding models fitted to DFT, were run on wide unrelaxed films 4 to 10 nm thick, with a lifetime of 15 fs. Their rise over the bulk's resistivity was the following multiple of this model's for the same finite film: 1.07 to 1.4 for rough Cu(111) and Cu(100), 1.4 to 1.6 for rough Rh(111), 1.6 to 2.4 for rough Mo(100), 0.8 to 0.9 for flat Cu(111), 1.2 to 1.3 for flat Rh(111), and 1.6 to 1.9 for flat Mo(100). On flat Cu(100) they gave a rise of 2 to 4%, where this model gives under 0.5%."], "members": [{"member": "flat and bare", "r²SCAN": 0.107, "PBEsol": 0.119, "LAK": 0.1}, {"member": "one adsorbed O in the cell", "note": "It has one in each 95 Å².", "r²SCAN": 0.35, "PBEsol": 0.369, "LAK": 0.336}, {"member": "about 8 O atoms on each nm², laid at random and annealed", "r²SCAN": 0.685, "PBEsol": 0.697, "LAK": 0.681}, {"member": "about 16 O atoms on each nm², laid at random and annealed", "note": "Its two samples' drift_lost differs by 0.09.", "r²SCAN": 0.765, "PBEsol": 0.778, "LAK": 0.759}], "agreement": {"margin": 0.02, "all methods": {"on_each_member's_sign": {"agree": 4, "disagree": 0}, "on_each_pair's_order": {"agree": 6, "disagree": 0}}, "PBEsol against r²SCAN": {"on_each_member's_sign": {"agree": 4, "disagree": 0}, "on_each_pair's_order": {"agree": 6, "disagree": 0}, "mean_difference": 0.014, "mean_absolute_difference_as_percent_of_the_mean_size": 2.9, "mean_absolute_difference_in_changes_between_members_as_percent_of_their_mean_size": 1.0}, "LAK against r²SCAN": {"on_each_member's_sign": {"agree": 4, "disagree": 0}, "on_each_pair's_order": {"agree": 6, "disagree": 0}, "mean_difference": -0.00775, "mean_absolute_difference_as_percent_of_the_mean_size": 1.6, "mean_absolute_difference_in_changes_between_members_as_percent_of_their_mean_size": 1.3}}}]}